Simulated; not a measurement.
{"series": "Pb on Nb's site in different crystals", "what_changes": "the host, in order of its band gap", "about": "These values are gathered from the members' own records, and the series may have further members that aren't given here. A pair of members is compared in the methods that have both. The methods disagree on it if two put it in opposite orders, each by more than any stated margin, and it's otherwise too close to tell if one is within that margin. Signs are counted likewise. A percentage is null where the mean size is within the margin. Agreement between methods doesn't show that they're right.", "quantities": [{"quantity": "the donor level, at which it stops being positive, in eV below the conduction-band bottom", "methods_and_checks": ["Each member is one guest atom in a supercell at one k-point, corrected for the cell's size, and usually by a larger cell in r²SCAN, which in narrow gaps has four. With VASP its structures were searched for in PBEsol and relaxed in r²SCAN, with rVV10 where that is named. The hybrids HSE06 and DD-RSH-CAM, in our DFT code, start mainly from those and from each other's, and r²SCAN's levels are set against HSE06's band edges, so the three aren't independent. Spin–orbit coupling is left out. Where an element has several sites, members may be on different ones. A value that isn't settled is left out, and the members' own records have further doubts. On 104 measured levels r²SCAN was 14% of the gap off on average, which passed our mark. It missed on 3d metals on a site and in Ge. On 105 measured levels HSE06 was 13% of the gap off on average, which passed our mark. It missed on 3d metals on a site, on interstitials and in Ge. On 98 measured levels DD-RSH-CAM was 16% of the gap off on average, which passed our mark. It missed on 3d metals on a site, on interstitials, in Ge, on single acceptors, on interstitial hydrogen and on 3d metals. The tests of the method as it's run here weren't blind: the calculation, and our rules for which values count, were refined after results on those cases had been seen, though nothing was fitted to them. In earlier blind tests against measurement, all three passed our mark on hydrogen and missed it on single donors, and r²SCAN passed it on 3d metals and missed it on single acceptors. A level in the gap is never negative, so the tally of signs says nothing here."], "members": [{"member": "Nb2O5 (C2/c)", "note": "It is (+1/−1) in r²SCAN and HSE06.", "r²SCAN": 2.83, "HSE06": 2.87, "DD-RSH-CAM": 3.15}, {"member": "LiNbO3 (R3c)", "note": "It is (+1/−1) in each method.", "r²SCAN": 3.77, "HSE06": 3.78, "DD-RSH-CAM": 4.13}], "agreement": {"margin": 0.05, "all methods": {"on_each_member's_sign": {"agree": 2, "disagree": 0}, "on_each_pair's_order": {"agree": 1, "disagree": 0}}, "HSE06 against r²SCAN": {"on_each_member's_sign": {"agree": 2, "disagree": 0}, "on_each_pair's_order": {"agree": 1, "disagree": 0}, "mean_difference": 0.025, "mean_absolute_difference_as_percent_of_the_mean_size": 0.8, "mean_absolute_difference_in_changes_between_members_as_percent_of_their_mean_size": 3.2}, "DD-RSH-CAM against r²SCAN": {"on_each_member's_sign": {"agree": 2, "disagree": 0}, "on_each_pair's_order": {"agree": 1, "disagree": 0}, "mean_difference": 0.34, "mean_absolute_difference_as_percent_of_the_mean_size": 10.3, "mean_absolute_difference_in_changes_between_members_as_percent_of_their_mean_size": 4.3}}}, {"quantity": "the acceptor level, at which it turns negative, in eV above the valence-band top", "methods_and_checks": ["Each member is one guest atom in a supercell at one k-point, corrected for the cell's size, and usually by a larger cell in r²SCAN, which in narrow gaps has four. With VASP its structures were searched for in PBEsol and relaxed in r²SCAN, with rVV10 where that is named. The hybrids HSE06 and DD-RSH-CAM, in our DFT code, start mainly from those and from each other's, and r²SCAN's levels are set against HSE06's band edges, so the three aren't independent. Spin–orbit coupling is left out. Where an element has several sites, members may be on different ones. A value that isn't settled is left out, and the members' own records have further doubts. On 104 measured levels r²SCAN was 14% of the gap off on average, which passed our mark. It missed on 3d metals on a site and in Ge. On 105 measured levels HSE06 was 13% of the gap off on average, which passed our mark. It missed on 3d metals on a site, on interstitials and in Ge. On 98 measured levels DD-RSH-CAM was 16% of the gap off on average, which passed our mark. It missed on 3d metals on a site, on interstitials, in Ge, on single acceptors, on interstitial hydrogen and on 3d metals. The tests of the method as it's run here weren't blind: the calculation, and our rules for which values count, were refined after results on those cases had been seen, though nothing was fitted to them. In earlier blind tests against measurement, all three passed our mark on hydrogen and missed it on single donors, and r²SCAN passed it on 3d metals and missed it on single acceptors. A level in the gap is never negative, so the tally of signs says nothing here."], "members": [{"member": "Nb2O5 (C2/c)", "note": "It is (+1/−1) in r²SCAN and HSE06.", "r²SCAN": 1.23, "HSE06": 1.21, "DD-RSH-CAM": 1.81}, {"member": "LiNbO3 (R3c)", "note": "It is (+1/−1) in each method.", "r²SCAN": 1.26, "HSE06": 1.35, "DD-RSH-CAM": 2.06}], "agreement": {"margin": 0.05, "all methods": {"on_each_member's_sign": {"agree": 2, "disagree": 0}, "on_each_pair's_order": {"agree": 0, "disagree": 0, "too_close_to_tell": 1}}, "HSE06 against r²SCAN": {"on_each_member's_sign": {"agree": 2, "disagree": 0}, "on_each_pair's_order": {"agree": 0, "disagree": 0, "too_close_to_tell": 1}, "mean_difference": 0.035, "mean_absolute_difference_as_percent_of_the_mean_size": 4.4, "mean_absolute_difference_in_changes_between_members_as_percent_of_their_mean_size": null}, "DD-RSH-CAM against r²SCAN": {"on_each_member's_sign": {"agree": 2, "disagree": 0}, "on_each_pair's_order": {"agree": 0, "disagree": 0, "too_close_to_tell": 1}, "mean_difference": 0.69, "mean_absolute_difference_as_percent_of_the_mean_size": 55.4, "mean_absolute_difference_in_changes_between_members_as_percent_of_their_mean_size": null}}}, {"quantity": "formation energy from the elements at 0 K, with the Fermi level in mid-gap, in eV", "methods_and_checks": ["The guest comes from its element at 0 K, and any atom that it replaces returns to its own, so no compound limits their chemical potentials. The Fermi level is in the middle of HSE06's gap, and each method has its own lowest charge there. The elements have r²SCAN's structures and magnetic orders in each method, but for weak moments and moves worth under 0.05 eV, and any change that r²SCAN found in a larger supercell is added in each. Unless it's noted otherwise, the r²SCAN and rev-vdW-DF2 values are VASP's, shifted by our DFT code's difference from it on single points in r²SCAN. The HSE06 value comes from the same code and supercells as its levels, with no dispersion forces. The rev-vdW-DF2 value comes from single points in VASP on r²SCAN's structures and spins, at each charge within 0.5 eV of the lowest in r²SCAN. HSE06's and rev-vdW-DF2's formation energies haven't been checked against measurements."], "members": [{"member": "Nb2O5 (C2/c)", "note": "HSE06's value rests on elemental Nb, and a hybrid is poorly suited to a metal with partly filled d bands. The shift of VASP's values is 0.42 eV upwards.", "r²SCAN": 7.95, "HSE06": 8.1, "rev-vdW-DF2": 7.72}, {"member": "LiNbO3 (R3c)", "note": "HSE06's value rests on elemental Nb, and a hybrid is poorly suited to a metal with partly filled d bands. The shift of VASP's values is 0.53 eV upwards.", "r²SCAN": 7.91, "HSE06": 8.06, "rev-vdW-DF2": 7.7}], "agreement": {"margin": 0.1, "all methods": {"on_each_member's_sign": {"agree": 2, "disagree": 0}, "on_each_pair's_order": {"agree": 0, "disagree": 0, "too_close_to_tell": 1}}, "HSE06 against r²SCAN": {"on_each_member's_sign": {"agree": 2, "disagree": 0}, "on_each_pair's_order": {"agree": 0, "disagree": 0, "too_close_to_tell": 1}, "mean_difference": 0.15, "mean_absolute_difference_as_percent_of_the_mean_size": 1.9, "mean_absolute_difference_in_changes_between_members_as_percent_of_their_mean_size": null}, "rev-vdW-DF2 against r²SCAN": {"on_each_member's_sign": {"agree": 2, "disagree": 0}, "on_each_pair's_order": {"agree": 0, "disagree": 0, "too_close_to_tell": 1}, "mean_difference": -0.22, "mean_absolute_difference_as_percent_of_the_mean_size": 2.8, "mean_absolute_difference_in_changes_between_members_as_percent_of_their_mean_size": null}}}]}